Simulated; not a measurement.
{"formula": "TlPb2NpBr8", "space_group": "P2/m", "property": "Mössbauer parameters", "of": {"nucleus": "237Np"}, "method": {"name": "r²SCAN", "program": "dft", "known_error": "In our tests its isomer shifts missed 6 measured ones by 6 mm/s on average, of a range of 92."}, "notes": ["The parameters are for atoms at rest. They are calculated with harder PAW data than usual. Velocities are for the γ ray of 59.54 keV. They are calculated without the U, on the structure and in the magnetic order that r²SCAN+U gave. The coupling is eQVzz, for the ground level's tabulated quadrupole moment Q of +3886 mb (Stone, IAEA, INDC(NDS)-0833, 2021).", "The isomer shift is against NpAl₂, from the density at the nucleus by a straight line that is fitted to the measured shifts of 6 sites. So few sites, of which only one is in a metal, make the known error itself unsure. The one of Np(VI) was missed by 16 mm/s when it was left out of the fit. We haven't compared this nucleus's calculated couplings with measured ones.", "Spin–orbit coupling is left out, which can move the gradients at and beside Tl, Pb and Np. In our tests it moved some heavy elements' by next to nothing, and Bi's in Bi₂Se₃ by over half.", "The gradients are those of the magnetic state, whose order, uneven filling of the orbitals or slight distortion can give a site a gradient or an asymmetry that the structure's symmetry forbids.", "The remaining notes are on the crystal's structure and ground state.", "The ground state's moments on neptunium are the spins alone, without the orbital moments that spin–orbit coupling brings. The real moments on neptunium, and their order, may be quite different, or they may vanish.", "With spin–orbit coupling a gap in r²SCAN+U is usually too narrow, so it needn't be nearer the real one than the gap without.", "r²SCAN+U can choose the wrong magnetic order, or give one to a crystal that really has none."], "caution": "The crystal's structure or ground state is in some doubt; see the notes after the results.", "structure": {"cell": {"a": 6.961, "b": 9.212, "c": 7.178, "beta": 90.69}, "sites": [["Tl", "1a", 0, 0, 0], ["Pb", "2l", 0.5, 0.2461, 0.5], ["Np", "1b", 0, 0.5, 0], ["Br", "2m", 0.264, 0, 0.6287], ["Br", "2n", 0.2416, 0.5, 0.6666], ["Br", "4o", 0.2521, 0.2767, 0.1497]], "relaxed_in": "r²SCAN+U (U = 1 eV on Np)", "starting_structure": "a calculated one from the Alexandria database"}, "values": {"sites": {"Np": {"isomer_shift_mm_per_s": 30, "quadrupole_coupling_mm_per_s": null}}}, "ground_state": {"method": "r²SCAN+U", "program": "dft", "energy_above_hull_meV_per_atom": 47, "magnetic_order": "ferromagnetic", "kind_of_order_is_decided_in_this_method": false}, "notes_on_the_results": {"notes": ["At Np the calculation gives a quadrupole coupling eQVzz of −19.42 mm/s, from Vzz = −9.92 at 49° to its shortest bond (to Br) and η = 0.68, with Vzz in 10²¹ V/m².", "No quadrupole coupling is given as a value, since the f shell may be partly filled, and this calculation can't be relied on for which of its orbitals are filled.", "No hyperfine field is given, since at Np it usually comes mostly from the 5f electrons' orbital moment, which needs spin–orbit coupling.", "The remaining notes are on the crystal's structure and ground state.", "The magnetic order is undecided, since the lowest states are too close to rank with confidence.", "The electrons with a U may settle in several states, and this is the lowest that a search found in this cell."]}, "run_times": {"this_property": ["r²SCAN single point (12 atoms, 24 k-points, spin-polarised): 1.8 min on 4 vCPUs (Intel Xeon).", "r²SCAN single point (12 atoms, 96 k-points, spin-polarised): 94 s on 16 vCPUs (Intel Xeon).", "r²SCAN single point with electric field gradients (12 atoms, 96 k-points, spin-polarised, 800 eV cutoff): 2.6 min on 16 vCPUs (Intel Xeon).", "Together these used 74 vCPU-minutes."]}}